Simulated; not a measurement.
{"formula": "FePaF6", "space_group": "Immm", "property": "relaxed structure and formation energy", "method": {"name": "r²SCAN+U (U = 2.5 eV on Fe)", "program": "dft", "known_error": "On oxides and halides with a U in our tests, it missed measured formation enthalpies by 0.03 eV per atom and volumes by 1% on average."}, "notes": ["A learned potential took the relaxation's first steps, and DFT finished it. No distortion of lower symmetry was looked for, except any that an order of spins or orbitals brings, so the crystal may be unstable against one.", "The values with spin–orbit coupling rest on a further run, with no atom moved and the spins started along c. All the others leave it out. With Pa to Cm we haven't tested the coupling's effect on the formation energy against measurement, and it can differ much between functionals and between programs.", "The hull is built from a list of measured and predicted phases of these elements, in the same method. Most of those were relaxed by a learned potential and then loosely by DFT, which in a few left the potential's cell as it was.", "The energies of the metals with a U, and of O₂, F₂ and Cl₂, each have a shift that is fitted to measured formation enthalpies.", "In our tests on fluorides of Cr and Co, the method favoured the metal's higher valence by about 0.2 eV per metal atom, which bears on the energy above the hull.", "A label such as F1 counts that element's sites, in the structure's order.", "The formation energy is relative to Fe's fitted energy, tetragonal Pa and F₂'s fitted energy.", "Our list of phases has no other structure of this formula, so none was compared.", "Few compounds of Pa have been made, so a missing competing phase is likelier than usual.", "A partly filled 5f shell has several states in r²SCAN, and a calculation can end in one that is up to 0.1 eV per atom above the lowest, with another gap and another ranking of the magnetic orders.", "The moments on protactinium are the spins alone, without the orbital moment, which opposes the spin and is usually as large or larger. The real moments on protactinium, and their order, may be quite different, or they may vanish.", "Protactinium has no stable isotope, so this crystal is radioactive.", "With spin–orbit coupling a gap in r²SCAN+U is usually too narrow, so it needn't be nearer the real one than the gap without.", "r²SCAN+U can choose the wrong magnetic order, or give one to a crystal that really has none.", "With a U, an order of the d orbitals can distort a crystal far more than it really does."], "caution": "Some of these results are doubtful; see the notes after them.", "structure": {"cell": {"a": 5.952, "b": 6.096, "c": 8.567}, "sites": [["Fe", "2a", 0, 0, 0], ["Pa", "2c", 0.5, 0.5, 0], ["F", "4i", 0, 0, 0.2444], ["F", "8n", 0.2381, 0.2439, 0]], "relaxed_in": "r²SCAN+U (U = 2.5 eV on Fe)", "before_relaxation": {"source": "a guess, made by putting other elements into a known structure and scaling its cell", "space_group": "Fm-3m", "cell": {"a": 8.592}, "sites": [["Fe", "4a", 0, 0, 0], ["Pa", "4b", 0.5, 0.5, 0.5], ["F", "24e", 0.2469, 0, 0]]}}, "values": {"formation_energy_eV_per_atom": -3.499, "energy_above_hull_meV_per_atom": 65, "band_gap_eV": 1.73, "gap_is_direct": true, "least_direct_gap_eV": 1.73, "density_g_per_cm3": 4.28, "volume_Å3_per_atom": 19.43, "magnetic_order": "ferromagnetic", "kind_of_order_is_decided_in_this_method": true, "net_moment_μB_per_formula_unit": 5.0, "formation_energy_with_spin_orbit_eV_per_atom": -3.497, "band_gap_with_spin_orbit_eV": 1.48, "dimensions_of_bonding": 3, "is_polar": false, "nearest_neighbours_Å": {"Fe–F": 2.05, "Pa–F": 2.19}, "neighbours": {"Fe": "6 F (4 at 2.05 and 2 at 2.09 Å) [FeF₆ octahedron]", "Pa": "6 F (2 at 2.19 and 4 at 2.21 Å) [PaF₆ octahedron]", "F1": "1 Fe at 2.09 Å and 1 Pa at 2.19 Å", "F2": "1 Fe at 2.05 Å and 1 Pa at 2.21 Å"}, "lowest_mixture_of_other_formulas": [{"formula": "Pa2F9", "space_group": "I-43m", "share_of_atoms": 0.688, "formation_energy_eV_per_atom": -4.146, "structure_is_by_analogy": true}, {"formula": "FeF2", "space_group": "P4_2/mnm", "share_of_atoms": 0.281, "formation_energy_eV_per_atom": -2.537, "structure_is_from": "the Materials Project"}, {"formula": "Fe", "share_of_atoms": 0.031}], "energy_above_that_mixture_meV_per_atom": 65}, "notes_on_the_results": {"notes": ["The crystal's relaxation began in space group Fm-3m with 8 atoms in the primitive cell, and didn't keep that symmetry.", "Through its 6 F, Fe shares corners with 6 Pa. Through its 6 F, Pa shares corners with 6 Fe.", "The relaxed crystal is itself among the listed phases, one from Alexandria.", "The lowest calculated mixture of competing phases rests on the fitted energy of Fe, with which that metal's compounds are usually off by 0.1 eV for each of its atoms, and seldom by over 0.3. Alloys and other metal-rich compounds of Fe are left out in r²SCAN+U, and one of them might lower the mixture.", "Occupations of the d shells' natural orbitals, out of 1 for each spin, with U = 2.5 eV on Fe: Fe, majority 1.00 × 3, 0.99 × 2 and minority 0.99, 0.08, 0.07, 0.02 × 2.", "The electrons with a U may settle in several states, and this is the lowest that a search found in this cell. The orbitals with a U have less symmetry than the starting structure, and the atoms were free to follow.", "The band gap is direct, at the zone-boundary point k = (0, 0.5, 0.5). Both edges of the gap belong to the majority spin. The valence bands are as high at the zone-boundary point k = (0.5, 0.5, 0.5), to within 0.01 eV. r²SCAN puts the filled 5f levels of protactinium too high and the empty ones too low, so the real gap may be much wider than r²SCAN's, as it was by 1.5 to 2 eV in our tests of three dioxides. Here k is in the reciprocal axes of the conventional cell."]}, "run_times": {"relaxation_and_ground_state": ["The learned potential PET-OMat, first guess at the structure, which DFT may not use (8 atoms): 8 s on 4 vCPUs (AMD EPYC).", "r²SCAN+U single point, 19 runs: from 7 s to 65 s (both of those: 8 atoms, 4×4×4 k-mesh, spin-polarised) on 4 vCPUs, summing to 8.9 min.", "r²SCAN+U single point, 2 runs (32 atoms, 16 k-points, spin-polarised, light settings): 34 to 51 s each on 16 vCPUs.", "r²SCAN+U search for the lowest filling of the orbitals, 3 runs (8 atoms, 16 k-points, spin-polarised, light settings): 17 s to 1.7 min each on 4 vCPUs (Intel Xeon), summing to 2.7 min.", "r²SCAN+U relaxation, 3 runs (8 atoms, 4×4×4 k-mesh, spin-polarised): from 41 s (3 steps) to 2.7 min (10 steps) on 4 vCPUs (Intel Xeon), summing to 4.7 min.", "r²SCAN+U relaxation, 2 runs (spin-polarised): 29 s (8 atoms, 288 k-points, 2 steps) and 57 s (16 atoms, 144 k-points, 3 steps) on 16 vCPUs (Intel Xeon).", "r²SCAN+U single point with band energies, 3 runs (8 atoms, 288 k-points, spin-polarised): from 17 s (bands at 33 k-points) to 19 s (bands at 94 k-points) on 16 vCPUs (Intel Xeon), summing to 54 s.", "r²SCAN+U single point with band energies (8 atoms, 48 k-points, bands at 15 k-points, spin-polarised): 30 s on 4 vCPUs (Intel Xeon).", "r²SCAN+U+SOC single point with band energies (8 atoms, 48 k-points, bands at 15 k-points): 2.1 min on 4 vCPUs (Intel Xeon).", "r²SCAN+U+SOC single point with band energies (8 atoms, 48 k-points, with a search for the band edges over many further k-points): 94 s on 16 vCPUs (Intel Xeon).", "Together these used 2.7 vCPU-hours."]}}